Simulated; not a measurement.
{"series": "Y through sheets with two chalcogen vacancies, one in each face and as close as they can be", "what_changes": "the sheet", "about": "These values are gathered from the members' own records, and the series may have further members that aren't given here. A pair of members is compared in the methods that have both. The methods disagree on it if two put it in opposite orders, each by more than any stated margin, and it's otherwise too close to tell if one is within that margin. Signs are counted likewise. A percentage is null where the mean size is within the margin. Agreement between methods doesn't show that they're right.", "quantities": [{"quantity": "the barrier for one neutral atom to pass through, from where it lands on the upper face (0 where it falls into the opening; a low one can hide a deep trap, as it leaves out the energy to get away), in eV", "methods_and_checks": ["Plane-wave PAW DFT in our DFT code, on a neutral, free-standing sheet. r²SCAN+rVV10 (in TaS₂ and NbS₂, rev-vdW-DF2) relaxed the minima and paths, which the learned potential PET-MAD-S 1.6 proposed, and the other functionals are single points at its structures. The barriers are unchecked, as we found no measured one for a metal's passage through a known opening. Against related measurements, mostly on supported sheets or bulk crystals, r²SCAN+rVV10 missed two of our marks. Taking a top under the free atom's energy plus 0.3 eV as passable, it gave 4 of 5 reported outcomes (3 of them inferred with DFT's help), but not the only one that was blocked, Au at bilayer silica. For K on graphene it gave a binding 46% (0.46 eV) stronger, and a height just over 7% lower, than those on graphite, against marks of 25% and 7%. It met our marks on 6 bond lengths in graphene's holes (1.2% off on average; 4 are EXAFS fits of N-doped carbon powders) and on adatoms' sites and magnetism (5 of 6 right, but not Co's site). The search can miss a lower path or minimum. A second one, with other random starts and twice the effort, moved 5 of 58 random cases' barriers by over 0.1 eV: one down by 0.4 eV (53%), and four up by 8 to 14%. Another learned potential led DFT to a barrier over 0.1 eV lower in 2 of 27 (by 4 to 5%), and to such a deeper minimum in 1 of 28 (by 7% of its binding). Cells about twice as large moved 10 barriers by 0.05 eV on average (1.5% of their mean, but 45% of the smallest), and their binding energies by up to 7%, though the cases that depend most on the k-mesh weren't among them. In 4 cases VASP, on the same structures, differed by up to 0.02 eV in the barrier (at most 8%) and up to 0.13 eV in the binding energy (29% of that one)."], "members": [{"member": "monolayer 1H-MoSe₂", "note": "In r²SCAN+rVV10 the opening holds the atom 3.0 eV more tightly than the perfect sheet does, so getting away costs more than passing.", "r²SCAN+rVV10": 2.58, "HSE06+rVV10": 1.92, "rev-vdW-DF2": 2.77, "RPBE": 2.96}, {"member": "monolayer 1H-MoS₂", "r²SCAN+rVV10": 5.01, "HSE06+rVV10": 4.44, "rev-vdW-DF2": 4.94, "RPBE": 5.24}, {"member": "monolayer 1H-MoTe₂", "note": "A trap lies on the path, out of which the atom has to climb about 1.1 eV in r²SCAN+rVV10, more than the barrier from above. In r²SCAN+rVV10 the opening holds the atom 3.3 eV more tightly than the perfect sheet does, so getting away costs more than passing.", "r²SCAN+rVV10": 0.89, "HSE06+rVV10": 0.62, "rev-vdW-DF2": 0.93, "RPBE": 0.95}, {"member": "monolayer 1H-NbS₂", "rev-vdW-DF2": 2.08, "r²SCAN+rVV10": 2.11, "RPBE": 1.8}, {"member": "monolayer 1H-TaS₂", "rev-vdW-DF2": 2.62, "r²SCAN+rVV10": 2.66, "RPBE": 2.49}, {"member": "monolayer 1H-WS₂", "r²SCAN+rVV10": 6.04, "HSE06+rVV10": 6.31, "rev-vdW-DF2": 5.78, "RPBE": 5.77}, {"member": "monolayer 1T-HfSe₂", "note": "The finer k-mesh moved r²SCAN+rVV10's barrier from 0.97 to 1.33 eV, so it probably depends on the cell's size too. On that mesh the guest leaves a band partly filled, which at this coverage costs an energy that a lone atom wouldn't pay. ", "r²SCAN+rVV10": 1.33, "HSE06+rVV10": 1.31, "rev-vdW-DF2": 1.03, "RPBE": 1.29}, {"member": "monolayer 1T-PtSe₂", "note": "A trap lies on the path, out of which the atom has to climb about 1.1 eV in r²SCAN+rVV10, more than the barrier from above. In r²SCAN+rVV10 the opening holds the atom 2.8 eV more tightly than the perfect sheet does, so getting away costs more than passing.", "r²SCAN+rVV10": 0.49, "HSE06+rVV10": 0.47, "rev-vdW-DF2": 0.58, "RPBE": 0.68}, {"member": "monolayer 1T-PtS₂", "note": "From above the atom can stop at a height of 1.5 Å, but a way that never rises more than 0.1 eV above that leads on to a minimum that is 0.13 eV lower, in r²SCAN+rVV10 on the coarser k-mesh. So that minimum is taken as the landing. In r²SCAN+rVV10 the opening holds the atom 2.7 eV more tightly than the perfect sheet does, so getting away costs more than passing. ", "r²SCAN+rVV10": 1.55, "HSE06+rVV10": 1.45, "rev-vdW-DF2": 1.54, "RPBE": 1.54}, {"member": "monolayer 1T-SnS₂", "note": "A trap lies on the path, out of which the atom has to climb about 2.6 eV in r²SCAN+rVV10, more than the barrier from above.", "r²SCAN+rVV10": 1.34, "HSE06+rVV10": 1.43, "rev-vdW-DF2": 1.03, "RPBE": 0.73}]}, {"quantity": "the atom's binding energy in the deepest minimum that was found at the opening with the sheet's atoms in their places, from the free atom (positive where it binds), in eV", "methods_and_checks": ["Plane-wave PAW DFT in our DFT code, on a neutral, free-standing sheet. r²SCAN+rVV10 (in TaS₂ and NbS₂, rev-vdW-DF2) relaxed the minima and paths, which the learned potential PET-MAD-S 1.6 proposed, and the other functionals are single points at its structures. The barriers are unchecked, as we found no measured one for a metal's passage through a known opening. Against related measurements, mostly on supported sheets or bulk crystals, r²SCAN+rVV10 missed two of our marks. Taking a top under the free atom's energy plus 0.3 eV as passable, it gave 4 of 5 reported outcomes (3 of them inferred with DFT's help), but not the only one that was blocked, Au at bilayer silica. For K on graphene it gave a binding 46% (0.46 eV) stronger, and a height just over 7% lower, than those on graphite, against marks of 25% and 7%. It met our marks on 6 bond lengths in graphene's holes (1.2% off on average; 4 are EXAFS fits of N-doped carbon powders) and on adatoms' sites and magnetism (5 of 6 right, but not Co's site). The search can miss a lower path or minimum. A second one, with other random starts and twice the effort, moved 5 of 58 random cases' barriers by over 0.1 eV: one down by 0.4 eV (53%), and four up by 8 to 14%. Another learned potential led DFT to a barrier over 0.1 eV lower in 2 of 27 (by 4 to 5%), and to such a deeper minimum in 1 of 28 (by 7% of its binding). Cells about twice as large moved 10 barriers by 0.05 eV on average (1.5% of their mean, but 45% of the smallest), and their binding energies by up to 7%, though the cases that depend most on the k-mesh weren't among them. In 4 cases VASP, on the same structures, differed by up to 0.02 eV in the barrier (at most 8%) and up to 0.13 eV in the binding energy (29% of that one)."], "members": [{"member": "monolayer 1H-MoSe₂", "r²SCAN+rVV10": 5.15, "HSE06+rVV10": 5.46, "rev-vdW-DF2": 4.83, "RPBE": 4.06}, {"member": "monolayer 1H-MoS₂", "r²SCAN+rVV10": 5.49, "HSE06+rVV10": 5.81, "rev-vdW-DF2": 5.19, "RPBE": 4.41}, {"member": "monolayer 1H-MoTe₂", "note": "In its deepest minimum the guest has taken the site of one Mo, which it has pushed 2.3 Å away. That minimum still counts, as that atom keeps at least half of its bonds.", "r²SCAN+rVV10": 5.28, "HSE06+rVV10": 6.25, "rev-vdW-DF2": 4.8, "RPBE": 3.96}, {"member": "monolayer 1H-NbS₂", "note": "In rev-vdW-DF2 a minimum with an atom of the sheet out of its place lies 0.49 eV deeper.", "rev-vdW-DF2": 6.58, "r²SCAN+rVV10": 6.73, "RPBE": 5.88}, {"member": "monolayer 1H-TaS₂", "note": "In rev-vdW-DF2 a minimum with an atom of the sheet out of its place lies 0.4 eV deeper.", "rev-vdW-DF2": 6.38, "r²SCAN+rVV10": 6.55, "RPBE": 5.66}, {"member": "monolayer 1H-WS₂", "r²SCAN+rVV10": 4.94, "HSE06+rVV10": 5.14, "rev-vdW-DF2": 4.67, "RPBE": 3.88}, {"member": "monolayer 1T-HfSe₂", "note": "The finer k-mesh moved r²SCAN+rVV10's barrier from 0.97 to 1.33 eV, so it probably depends on the cell's size too. On that mesh the guest leaves a band partly filled, which at this coverage costs an energy that a lone atom wouldn't pay. ", "r²SCAN+rVV10": 4.51, "HSE06+rVV10": 4.56, "rev-vdW-DF2": 4.4, "RPBE": 3.85}, {"member": "monolayer 1T-PtSe₂", "note": "In r²SCAN+rVV10 a minimum with an atom of the sheet out of its place lies 0.62 eV deeper.", "r²SCAN+rVV10": 7.34, "HSE06+rVV10": 7.49, "rev-vdW-DF2": 6.86, "RPBE": 6.05}, {"member": "monolayer 1T-PtS₂", "note": "In r²SCAN+rVV10 a minimum with an atom of the sheet out of its place lies 0.28 eV deeper. ", "r²SCAN+rVV10": 7.52, "HSE06+rVV10": 7.54, "rev-vdW-DF2": 7.14, "RPBE": 6.4}, {"member": "monolayer 1T-SnS₂", "note": "In r²SCAN+rVV10 a minimum with an atom of the sheet out of its place lies 1.51 eV deeper.", "r²SCAN+rVV10": 6.54, "HSE06+rVV10": 6.61, "rev-vdW-DF2": 6.18, "RPBE": 5.46}]}]}